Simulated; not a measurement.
{"formula": "Y2NiIr4Si3", "space_group": "P-4m2", "property": "magnetic ground state among collinear orders", "method": {"name": "r²SCAN", "program": "dft", "known_error": "On metals of V to Ni other than oxides and halides in our tests, it told rightly whether a magnet has a net moment or is an antiferromagnet in 82 of 96, made strong magnets' net moments 14% too large on average, and gave moments to 13 of 22 that have no magnetic order. Its competing phases and elements may have used any of our builds. Put on one zero, their energies agreed within 0.13 meV per atom in nine of ten, but about one magnetic run in fifty ended in another state."}, "notes": ["The moments are spins alone, and a site's is that within a sphere whose radius is about 0.4 of its atom's shortest bond.", "A label such as Ir3 counts that element's sites, in the structure's order.", "The values with spin–orbit coupling rest on a further run, with no atom moved and the spins started along c. All the others leave it out.", "Plain r²SCAN's moments in the antiferromagnetic metals that we tested were about right where the measured ones are large, but 1 to 2 μB too high where those are about 2 μB or less. Plain r²SCAN also gives moments, small or large, to many metals that have no magnetic order."], "caution": "Some of these results are doubtful; see the notes after them.", "structure": {"cell": {"a": 4.078, "c": 9.885}, "sites": [["Y", "2g", 0, 0.5, 0.2461], ["Ni", "1a", 0, 0, 0], ["Ir", "1c", 0.5, 0.5, 0.5], ["Ir", "1d", 0, 0, 0.5], ["Ir", "2g", 0, 0.5, 0.8674], ["Si", "1b", 0.5, 0.5, 0], ["Si", "2g", 0, 0.5, 0.63]], "relaxed_in": "r²SCAN", "starting_structure": "a calculated one from the Alexandria database"}, "values": {"magnetic_order": "antiferromagnetic", "kind_of_order_is_decided_in_this_method": false, "net_moment_μB_per_formula_unit": 0.0, "site_moments_μB": {"Ni": [0.4, -0.4], "Ir3": [0.07, -0.07]}, "with_spin_orbit": {"sizes_of_spin_moments_μB": {"Ni": 0.33}}, "without_it_on_the_same_k_points": {"sizes_of_spin_moments_μB": {"Ni": 0.39}}, "list_of_orders": [{"order": "the ground state's order (spins opposed in all of the Ni–Ni pairs at 9.88 Å)", "energy_meV_per_magnetic_atom": -1.2}, {"order": "parallel spins", "energy_meV_per_magnetic_atom": 0}, {"order": "no moments", "energy_meV_per_magnetic_atom": 2.3}]}, "ground_state": {"method": "r²SCAN", "program": "dft", "energy_above_hull_meV_per_atom": 32}, "notes_on_the_results": {"notes": ["By their coarse meshes of k-points, the list's energies can be several meV off.", "The magnetic order is undecided, since the lowest states are too close to rank with confidence. One of them has a net moment of 0.4 μB per formula unit, and the values are for another. Spins are parallel out to 9.12 Å, and opposed in all of the Ni–Ni pairs at 9.88 Å and in all at 10.69 Å. The spins form alternating (001) layers, 9.9 Å apart. DFT often gives a metal weak moments that the real one lacks, so this one's may not be real.", "This is the lowest state found from seven collinear starts. The list's distances and energies, per Ni, are from rougher runs with fewer k-points, on the structure relaxed from parallel spins. With the full k-points, and relaxed only where that promised a gain, this state lies 2.0 meV per Ni below parallel spins. Relaxing this order promised next to no gain, so its structure is the one to which the parallel start relaxed."]}}